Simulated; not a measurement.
{"formula": "BaMgAu5Si2", "space_group": "P4/mmm", "property": "electric field gradients and quadrupole couplings", "method": {"name": "r²SCAN", "program": "dft", "known_error": "These runs use's own PAW data, which differ from the ground state's."}, "notes": ["The gradients are for atoms at rest. Vzz is the tensor's principal value of largest size. A coupling is the size of eQVzz/h, for the isotope's tabulated quadrupole moment Q (Stone, IAEA, INDC(NDS)-0833, 2021). A site's number counts its element's sites in the structure's order.", "Spin–orbit coupling is left out, which can move the gradients at and beside Au. In our tests it moved some heavy elements' by next to nothing, and Bi's in Bi₂Se₃ by over half."], "caution": "Some of these results are doubtful; see the notes after them.", "values": {"sites": {"Ba": {"Vzz_1e21_V_per_m2": 3.0, "asymmetry": 0.0, "isotope": "137Ba", "quadrupole_coupling_size_MHz": 17.1, "highest_NQR_line_MHz": 8.57}, "Mg": {"Vzz_1e21_V_per_m2": 0.1, "asymmetry": 0.0, "isotope": "25Mg", "quadrupole_coupling_size_MHz": 0.497, "highest_NQR_line_MHz": 0.149}, "Au1": {"Vzz_1e21_V_per_m2": -68.6, "asymmetry": 0.0, "Vzz_axis": "along c (towards a neighbouring Si)", "isotope": "197Au", "quadrupole_coupling_size_MHz": 908, "highest_NQR_line_MHz": 454}, "Au2": {"Vzz_1e21_V_per_m2": -29.4, "asymmetry": 0.15, "Vzz_axis": "at right angles to c", "isotope": "197Au", "quadrupole_coupling_size_MHz": 389, "highest_NQR_line_MHz": 195}, "Si": {"Vzz_1e21_V_per_m2": -0.7, "asymmetry": 0.0}}}, "structure": {"cell": {"a": 4.675, "c": 9.27}, "sites": [["Ba", "1a", 0, 0, 0], ["Mg", "1b", 0, 0, 0.5], ["Au", "1c", 0.5, 0.5, 0], ["Au", "4i", 0, 0.5, 0.3345], ["Si", "2h", 0.5, 0.5, 0.2584]], "relaxed_in": "r²SCAN", "starting_structure": "a calculated one from the Alexandria database"}, "ground_state": {"method": "r²SCAN", "program": "dft", "energy_above_hull_meV_per_atom": 76, "magnetic_order": "none"}, "notes_on_the_results": {"notes": ["By Löwdin's projections in the DFT code, Au1's d orbitals hold 9.62 electrons, and dxy + dx²−y² − (dxz + dyz)/2 − dz² is +0.14, with z along the axis of Vzz; Au2's d orbitals hold 9.70 electrons, and dxy + dx²−y² − (dxz + dyz)/2 − dz² is +0.13, with z along the axis of Vzz. These counts move charge from anions to cations, so they compare only between sites with like neighbours, and to about 0.03 electron. A positive imbalance makes Vzz more positive, but uneven p orbitals, which aren't counted, often outweigh it.", "The gradient at Au1 and Au2 is less sure than the known error says. Those of linear gold(I) were 11 to 38% too small, and those of square-planar gold(III) up to 1.9 mm/s off, most of all where the measured one is near zero.", "At Ba, Mg and Si, a coarser mesh of k-points may change the gradient by up to a quarter, or by 0.04 × 10²¹ V/m² where it is small."]}, "run_times": {"this_property": ["r²SCAN single point with electric field gradients (9 atoms, 1,960 k-points): 90 s on 4 vCPUs (Intel Xeon).", "r²SCAN single point with electric field gradients on a coarser k-mesh as a check (9 atoms, 968 k-points): 70 s on 4 vCPUs (Intel Xeon).", "r²SCAN single point (9 atoms, 432 k-points): 25 s on 4 vCPUs (AMD EPYC).", "Together these used 12 vCPU-minutes."]}}